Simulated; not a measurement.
{"formula": "FePtTe4", "space_group": "P2/m", "property": "electric field gradients and quadrupole couplings", "method": {"name": "r²SCAN+rVV10", "program": "dft", "known_error": "These runs use the DFT code's usual PAW data, as the ground state did."}, "notes": ["The gradients are for atoms at rest. Vzz is the tensor's principal value of largest size. A site's number counts its element's sites in the structure's order.", "Spin–orbit coupling is left out, which can move the gradients at and beside Pt and Te. In our tests it moved some heavy elements' by next to nothing, and Bi's in Bi₂Se₃ by over half.", "We haven't compared a gradient at Pt with measurement, so the known error doesn't cover it.", "The gradients are those of the magnetic state, whose order, uneven filling of the orbitals or slight distortion can give a site a gradient or an asymmetry that the structure's symmetry forbids. Where it makes a site's atoms differ, the largest is given.", "The remaining notes are on the crystal's structure and ground state.", "r²SCAN+rVV10 can give a metal moments that are too large, or that the real one lacks, and can choose the wrong order."], "caution": "Some of these results are doubtful; see the notes after them.", "structure": {"cell": {"a": 5.472, "b": 3.951, "c": 6.856, "beta": 89.61}, "sites": [["Fe", "1a", 0, 0, 0], ["Pt", "1f", 0, 0.5, 0.5], ["Te", "2m", 0.2534, 0, 0.3273], ["Te", "2n", 0.2472, 0.5, 0.8395]], "relaxed_in": "r²SCAN+rVV10", "starting_structure": "a calculated one from the Alexandria database"}, "values": {"sites": {"Fe": {"Vzz_1e21_V_per_m2": 9.14, "asymmetry": 0.19}, "Pt": {"Vzz_1e21_V_per_m2": 5.83, "asymmetry": 0.78, "Vzz_axis": "along a"}, "Te1": {"Vzz_1e21_V_per_m2": -16.8, "asymmetry": 0.02}, "Te2": {"Vzz_1e21_V_per_m2": 13.9, "asymmetry": 0.45}}}, "ground_state": {"method": "r²SCAN+rVV10", "program": "dft", "energy_above_hull_meV_per_atom": 47, "magnetic_order": "antiferromagnetic", "kind_of_order_is_decided_in_this_method": false}, "notes_on_the_results": {"notes": ["The gradient at Pt is what is left of large parts that cancel.", "At Fe, Te1 and Te2, a coarser mesh of k-points may change the gradient by up to a quarter, or by 0.04 × 10²¹ V/m² where it is small.", "The remaining notes are on the crystal's structure and ground state.", "The magnetic order is undecided, since the lowest states are too close to rank with confidence."]}, "run_times": {"this_property": ["r²SCAN+rVV10 single point with electric field gradients (12 atoms, 648 k-points, spin-polarised): 92 s on 16 vCPUs (Intel Xeon).", "r²SCAN+rVV10 single point with electric field gradients on a coarser k-mesh as a check (12 atoms, 300 k-points, spin-polarised): 66 s on 16 vCPUs (Intel Xeon).", "Together these used 42 vCPU-minutes."]}}